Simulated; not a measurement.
{"formula": "Cs3Re2SF10", "space_group": "I4/mmm", "property": "band gap", "method": {"name": "HSE06, without phonons or spin–orbit coupling", "program": "dft", "known_error": "In our one test on a magnet of a 4d or 5d metal HSE06's gap was about 2 eV wider than the measured one, and in 44 magnetic insulators of 3d metals it missed by 0.7 eV on average."}, "notes": ["Whether the gap is direct is judged in the zone of the magnetic cell, which is twice as large as the crystal's primitive cell and folds its bands.", "HSE06 with spin–orbit coupling isn't set up here for magnets.", "Spin–orbit coupling, which is left out, may change this gap.", "An atomic sphere holds only a third to three quarters of a 4d or 5d ion's spin.", "The remaining notes are on the crystal's structure and ground state.", "Without a U, r²SCAN can turn an insulating oxide or halide with moments into a metal.", "The magnetic orders were compared without spin–orbit coupling, which is strong on Re, and can change which is lowest.", "r²SCAN can give a metal moments that are too large, or that the real one lacks, and can choose the wrong order."], "caution": "Some of these results are doubtful; see the notes after them.", "structure": {"cell": {"a": 6.058, "c": 18.792}, "sites": [["Cs", "2a", 0, 0, 0], ["Cs", "4d", 0, 0.5, 0.25], ["Re", "4e", 0, 0, 0.3864], ["S", "2b", 0, 0, 0.5], ["F", "4e", 0, 0, 0.2799], ["F", "16m", 0.225, 0.225, 0.3756]], "relaxed_in": "r²SCAN", "starting_structure": "a calculated one, made by putting other elements into a structure from the Materials Project or the Crystallography Open Database and relaxing it with the learned potential PET-OMat"}, "values": {"band_gap_eV": 1.41, "gap_type": "indirect", "least_direct_gap_eV": 1.66, "band_gap_with_spin_orbit_eV": null, "sizes_of_the_largest_moments_within_atomic_spheres_μB": {"Re": 1.08, "S": 0.12}}, "ground_state": {"method": "r²SCAN", "program": "dft", "energy_above_hull_meV_per_atom": 62, "band_gap_eV": 0.0, "band_gap_with_spin_orbit_eV": 0.0, "magnetic_order": "antiferromagnetic"}, "notes_on_the_results": {"notes": ["HSE06's state is the lower of two that were found with the d or f orbitals filled differently, by 19 meV per atom.", "HSE06's run for the gap ends with other moments than the ground state's: the net moment per formula unit goes from 0.00 to 1.00 μB.", "The structure was relaxed as a metal's, since r²SCAN leaves it no gap.", "The remaining notes are on the crystal's structure and ground state.", "The Re ions lie on a symmetry axis and, by a rough count from the net moment, may have their d level partly filled. Uniform strains that split it led to no clearly lower state, but no run started from a Jahn–Teller distortion that alternates from ion to ion. So r²SCAN could have missed a gap that needs such a distortion, or an order of the orbitals or charges.", "The ground state's Fermi level lies less than 0.1 eV above a gap of about 0.3 eV, with 2 electrons between them for every 32 atoms, and less than 0.1 eV below a gap of about 1.3 eV, with 2 holes between them for every 32 atoms."]}, "run_times": {"this_property": ["HSE06 single point with band energies, 3 runs (32 atoms, 36 k-points, spin-polarised): from 70 s to 5.0 min (both of those: bands at 5 k-points) on 32 vCPUs (Intel Xeon), summing to 9.5 min.", "PBEsol+U single point, 6 runs (32 atoms, 9 k-points, spin-polarised): 17 to 35 s each on 4 vCPUs (Intel Xeon), summing to 2.4 min.", "PBEsol+U search for the lowest filling of the orbitals (32 atoms, 9 k-points, spin-polarised, light settings): 9.8 min on 4 vCPUs (Intel Xeon).", "Together these used 5.9 vCPU-hours."]}}